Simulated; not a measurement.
{"formula": "C6H2NF5", "space_group": "Cc", "property": "phonon spectrum", "method": {"name": "harmonic phonons by finite displacements in r²SCAN+rVV10", "program": "The DFT code for the forces and phonopy 4.13 for the interpolation, with our own scripts for the force constants and sums", "known_error": "In our tests of r²SCAN on insulators without moments, the highest optical frequency at Γ, without any longitudinal shift, was typically 1.3% from the measured one (91 crystals) and the entropy at 298 K 1.2% (62), with nine in ten within about 6 and 4%, but one soft polar mode was 30% too low."}, "notes": ["The force constants are from frozen waves at 6 distinct wavevectors, on a superlattice that is at least 12 Å across.", "The LO–TO splitting is from Born charges and ε∞ found by perturbation theory with r²SCAN.", "The optical frequencies at Γ are without the shift of the longitudinal modes.", "The sums over the modes are given whether or not the crystal survives to each temperature, and leave out anharmonicity and thermal expansion.", "The low modes, which move whole molecules or free atoms against one another, weren't tested against measurement.", "An instability between the calculated wavevectors could be missed, as could a weak one to a uniform strain.", "The Debye temperature is that of a Debye spectrum with the same mean frequency, and can lie far from the usual one, which rests on the sound waves.", "The dispersion's lines are in the reciprocal axes of the conventional cell, and run from Γ up to the wave that doubles the primitive cell. A point with * is interpolated, which is least sure for the lowest branches, and can make a real mode imaginary. At ζ = 0 the longitudinal modes have their shift for that direction.", "Wavevectors q are in the reciprocal axes of the conventional cell. After ≡ comes the shortest equivalent one.", "The remaining notes are on the crystal's structure and ground state.", "In a crystal of molecules, the gap in r²SCAN+rVV10 was typically 35 to 45% narrower than by G₀W₀ in our tests."], "caution": "Some of these results are doubtful; see the notes after them.", "structure": {"cell": {"a": 7.569, "b": 13.123, "c": 6.172, "beta": 111.25}, "sites": [["C", "4a", 0, 0.0904, 0], ["C", "4a", 0.0629, 0.3024, 0.0029], ["C", "4a", 0.1646, 0.1284, 0.9811], ["C", "4a", 0.1956, 0.2323, 0.9852], ["C", "4a", 0.3673, 0.3419, 0.5228], ["C", "4a", 0.3988, 0.2381, 0.522], ["H", "4a", 0.1888, 0.4298, 0.9404], ["H", "4a", 0.4829, 0.0497, 0.4812], ["N", "4a", 0.0976, 0.4054, 0.0146], ["F", "4a", 0.2078, 0.3765, 0.5425], ["F", "4a", 0.2663, 0.1735, 0.5372], ["F", "4a", 0.294, 0.0639, 0.9588], ["F", "4a", 0.3583, 0.2674, 0.9739], ["F", "4a", 0.4699, 0.4896, 0.994]], "relaxed_in": "r²SCAN+rVV10", "starting_structure": "a measured one from the Crystallography Open Database"}, "values": {"has_imaginary_modes": null, "highest_frequency_cm-1": 3676, "optical_frequencies_at_gamma_cm-1": [40, 53, 62, 69, 71, 77, 80, 113, 134, 157, 163, 175, 177, 206, 222, 237, 250, 270, 272, 274, 274, 286, 289, 314, 314, 323, 325, 342, 357, 369, 373, 406, 417, 452, 453, 457, 457, 515, 565, 573, 585, 619, 623, 631, 631, 642, 648, 717, 718, 762, 762, 950, 953, 1004, 1010, 1124, 1129, 1163, 1171, 1187, 1192, 1313, 1314, 1388, 1391, 1495, 1497, 1529, 1531, 1535, 1537, 1626, 1631, 1653, 1654, 1685, 1685, 3561, 3563, 3672, 3672], "highest_longitudinal_frequency_at_gamma_cm-1": 3676, "frequencies_at_zone_boundary_cm-1": {"q = (1, 0, 0) ≡ (0, 1, 0)": [24, 32, 50, 54, 60, 73, 76, 85, 95, 97, 117, 126, 160, 166, 175, 178, 206, 220, 239, 245, 263, 264, 275, 276, 293, 294, 316, 318, 325, 326, 347, 353, 368, 369, 413, 417, 452, 452, 455, 457, 534, 566, 567, 588, 615, 630, 631, 637, 641, 649, 717, 718, 763, 763, 952, 957, 1013, 1025, 1116, 1118, 1168, 1175, 1189, 1192, 1310, 1312, 1387, 1391, 1495, 1498, 1533, 1537, 1540, 1555, 1623, 1629, 1651, 1652, 1691, 1693, 3563, 3568, 3672, 3672], "q = (0, 0, 1/2)": [27, 27, 39, 39, 64, 64, 74, 74, 90, 90, 105, 105, 160, 160, 173, 173, 217, 217, 244, 244, 271, 271, 274, 274, 288, 288, 314, 314, 324, 324, 345, 345, 374, 374, 408, 408, 452, 452, 457, 457, 562, 562, 578, 578, 622, 622, 631, 631, 645, 645, 717, 717, 762, 762, 952, 952, 1007, 1007, 1127, 1127, 1165, 1165, 1191, 1191, 1314, 1314, 1389, 1389, 1496, 1496, 1530, 1530, 1536, 1536, 1629, 1629, 1654, 1654, 1685, 1685, 3562, 3562, 3672, 3672], "q = (1/2, 1/2, 0)": [32, 36, 44, 49, 56, 60, 66, 80, 82, 94, 126, 130, 153, 156, 176, 178, 213, 217, 241, 244, 266, 271, 273, 276, 289, 291, 309, 323, 325, 327, 346, 349, 369, 375, 410, 417, 450, 452, 456, 459, 528, 567, 569, 586, 617, 626, 631, 631, 644, 646, 717, 717, 762, 763, 957, 960, 1007, 1015, 1124, 1131, 1165, 1168, 1194, 1197, 1309, 1311, 1389, 1390, 1494, 1496, 1532, 1538, 1542, 1548, 1624, 1631, 1653, 1655, 1684, 1689, 3562, 3564, 3672, 3675], "q = (1/2, 1/2, 1/2)": [35, 43, 52, 57, 63, 68, 72, 81, 87, 102, 108, 113, 153, 163, 171, 181, 207, 221, 239, 247, 266, 271, 273, 275, 288, 291, 310, 322, 324, 327, 344, 355, 367, 375, 407, 415, 450, 452, 456, 459, 553, 563, 571, 573, 619, 621, 630, 631, 641, 648, 717, 718, 762, 763, 953, 960, 1007, 1011, 1123, 1130, 1165, 1169, 1188, 1197, 1309, 1311, 1387, 1391, 1494, 1496, 1532, 1536, 1539, 1546, 1626, 1628, 1652, 1655, 1685, 1687, 3562, 3564, 3673, 3674], "q = (1, 0, 1/2) ≡ (0, 1, 1/2)": [49, 49, 66, 66, 76, 76, 84, 84, 93, 93, 105, 105, 162, 162, 173, 173, 215, 215, 242, 242, 264, 264, 276, 276, 294, 294, 317, 317, 325, 325, 349, 349, 366, 366, 412, 412, 452, 452, 456, 456, 564, 564, 573, 573, 623, 623, 631, 631, 645, 645, 717, 717, 763, 763, 955, 955, 1012, 1012, 1117, 1117, 1170, 1170, 1191, 1191, 1311, 1311, 1389, 1389, 1496, 1496, 1535, 1535, 1544, 1544, 1625, 1625, 1651, 1651, 1690, 1690, 3565, 3565, 3672, 3672]}, "dispersion_cm-1": {"(ζ, 0, 0)": {"ζ = 0": [0, 0, 0, 40, 53, 62, 70, 71, 77, 80, 113, 134, 157, 163, 175, 177, 206, 222, 237, 250, 271, 271, 274, 275, 288, 289, 314, 314, 323, 325, 342, 357, 369, 375, 406, 419, 452, 453, 457, 457, 531, 565, 573, 585, 620, 623, 631, 631, 642, 648, 717, 718, 762, 762, 953, 970, 1004, 1010, 1124, 1131, 1164, 1171, 1191, 1194, 1313, 1314, 1388, 1392, 1495, 1497, 1531, 1535, 1537, 1550, 1626, 1631, 1653, 1654, 1685, 1685, 3561, 3563, 3672, 3676], "ζ = 1/2*": [37, 38, 48, 60, 60, 61, 70, 75, 80, 84, 126, 130, 154, 155, 177, 178, 215, 216, 241, 244, 269, 270, 272, 273, 289, 291, 317, 319, 325, 326, 347, 348, 372, 372, 412, 416, 450, 453, 456, 457, 531, 566, 569, 584, 617, 625, 631, 631, 644, 645, 717, 717, 762, 762, 956, 964, 1007, 1014, 1122, 1132, 1164, 1169, 1194, 1197, 1309, 1311, 1389, 1390, 1494, 1495, 1534, 1540, 1541, 1546, 1624, 1630, 1653, 1655, 1686, 1687, 3562, 3564, 3672, 3675], "ζ = 1": [24, 32, 50, 54, 60, 73, 76, 85, 95, 97, 117, 126, 160, 166, 175, 178, 206, 220, 239, 245, 263, 264, 275, 276, 293, 294, 316, 318, 325, 326, 347, 353, 368, 369, 413, 417, 452, 452, 455, 457, 534, 566, 567, 588, 615, 630, 631, 637, 641, 649, 717, 718, 763, 763, 952, 957, 1013, 1025, 1116, 1118, 1168, 1175, 1189, 1192, 1310, 1312, 1387, 1391, 1495, 1498, 1533, 1537, 1540, 1555, 1623, 1629, 1651, 1652, 1691, 1693, 3563, 3568, 3672, 3672]}, "(0, ζ, 0)": {"ζ = 0": [0, 0, 0, 40, 53, 62, 69, 71, 77, 80, 113, 134, 157, 163, 175, 177, 206, 222, 237, 251, 270, 272, 274, 274, 286, 289, 314, 315, 323, 325, 342, 357, 369, 373, 406, 417, 452, 453, 457, 457, 515, 570, 573, 598, 619, 631, 631, 635, 648, 651, 717, 718, 762, 762, 950, 953, 1010, 1026, 1124, 1129, 1163, 1171, 1187, 1192, 1313, 1314, 1388, 1391, 1495, 1498, 1529, 1531, 1535, 1558, 1626, 1636, 1654, 1654, 1685, 1687, 3561, 3568, 3672, 3672], "ζ = 1/2*": [12, 31, 46, 51, 57, 62, 66, 76, 83, 90, 115, 130, 158, 164, 175, 178, 205, 221, 238, 248, 267, 268, 274, 275, 290, 292, 315, 316, 323, 325, 345, 355, 368, 371, 410, 417, 452, 454, 456, 457, 525, 568, 571, 592, 617, 631, 631, 636, 645, 650, 717, 718, 762, 763, 951, 955, 1012, 1025, 1120, 1124, 1166, 1173, 1188, 1191, 1312, 1313, 1387, 1391, 1495, 1498, 1531, 1534, 1538, 1556, 1624, 1633, 1652, 1654, 1687, 1691, 3562, 3568, 3672, 3672], "ζ = 1": [24, 32, 50, 54, 60, 73, 76, 85, 95, 97, 117, 126, 160, 166, 175, 178, 206, 220, 239, 245, 263, 264, 275, 276, 293, 294, 316, 318, 325, 326, 347, 353, 368, 369, 413, 417, 452, 452, 455, 457, 534, 566, 567, 588, 615, 630, 631, 637, 641, 649, 717, 718, 763, 763, 952, 957, 1013, 1025, 1116, 1118, 1168, 1175, 1189, 1192, 1310, 1312, 1387, 1391, 1495, 1498, 1533, 1537, 1540, 1555, 1623, 1629, 1651, 1652, 1691, 1693, 3563, 3568, 3672, 3672]}, "(0, 0, ζ)": {"ζ = 0": [0, 0, 0, 40, 53, 62, 69, 71, 78, 80, 113, 134, 157, 164, 175, 178, 206, 222, 239, 250, 270, 271, 274, 275, 286, 289, 314, 314, 323, 325, 343, 357, 369, 373, 406, 417, 452, 453, 457, 457, 550, 565, 574, 585, 621, 623, 631, 631, 642, 648, 717, 718, 762, 762, 950, 953, 1004, 1010, 1124, 1129, 1163, 1171, 1187, 1191, 1313, 1314, 1388, 1391, 1495, 1497, 1529, 1531, 1535, 1537, 1627, 1631, 1653, 1654, 1685, 1685, 3561, 3563, 3672, 3672], "ζ = 1/4*": [13, 21, 37, 47, 50, 61, 71, 76, 80, 81, 108, 126, 158, 162, 174, 176, 210, 221, 240, 248, 271, 271, 274, 275, 287, 288, 314, 314, 323, 325, 343, 351, 372, 374, 406, 414, 452, 453, 457, 457, 555, 564, 575, 583, 621, 622, 631, 631, 643, 647, 717, 718, 762, 762, 951, 952, 1005, 1009, 1125, 1129, 1164, 1168, 1188, 1192, 1314, 1315, 1388, 1391, 1495, 1496, 1530, 1531, 1535, 1537, 1627, 1631, 1653, 1654, 1685, 1685, 3562, 3563, 3672, 3672], "ζ = 1/2": [27, 27, 39, 39, 64, 64, 74, 74, 90, 90, 105, 105, 160, 160, 173, 173, 217, 217, 244, 244, 271, 271, 274, 274, 288, 288, 314, 314, 324, 324, 345, 345, 374, 374, 408, 408, 452, 452, 457, 457, 562, 562, 578, 578, 622, 622, 631, 631, 645, 645, 717, 717, 762, 762, 952, 952, 1007, 1007, 1127, 1127, 1165, 1165, 1191, 1191, 1314, 1314, 1389, 1389, 1496, 1496, 1530, 1530, 1536, 1536, 1629, 1629, 1654, 1654, 1685, 1685, 3562, 3562, 3672, 3672]}}, "density_of_states": {"bin_width_cm-1": 200, "percent_of_modes": [19, 21, 12, 12, 2, 10, 5, 7, 7, 0, 0, 0, 0, 0, 0, 0, 0, 2, 2]}, "mean_frequency_cm-1": 814, "mean_frequency_by_element_cm-1": {"C": 922, "H": 1714, "N": 630, "F": 360}, "debye_temperature_of_the_mean_frequency_K": 1561, "widest_gap_cm-1": 1868, "branch_groups": [{"branches": 12, "range_cm-1": [0, 134], "kinetic_energy_percent": {"F": 63, "C": 26}}, {"branches": 4, "range_cm-1": [153, 182], "kinetic_energy_percent": {"F": 80, "N": 12}}, {"branches": 2, "range_cm-1": [205, 222], "kinetic_energy_percent": {"F": 72, "N": 20}}, {"branches": 2, "range_cm-1": [237, 251], "kinetic_energy_percent": {"C": 60, "F": 35}}, {"branches": 4, "range_cm-1": [263, 276], "kinetic_energy_percent": {"F": 89}}, {"branches": 2, "range_cm-1": [286, 294], "kinetic_energy_percent": {"F": 54, "N": 29, "H": 15}}, {"branches": 4, "range_cm-1": [309, 327], "kinetic_energy_percent": {"F": 74, "C": 12}}, {"branches": 2, "range_cm-1": [342, 357], "kinetic_energy_percent": {"C": 79, "F": 11}}, {"branches": 2, "range_cm-1": [366, 375], "kinetic_energy_percent": {"C": 44, "H": 40, "F": 11}}, {"branches": 2, "range_cm-1": [405, 419], "kinetic_energy_percent": {"C": 45, "H": 45}}, {"branches": 4, "range_cm-1": [450, 459], "kinetic_energy_percent": {"F": 59, "C": 31}}, {"branches": 4, "range_cm-1": [515, 599], "kinetic_energy_percent": {"F": 44, "H": 30, "N": 15, "C": 11}}, {"branches": 6, "range_cm-1": [615, 651], "kinetic_energy_percent": {"C": 68, "F": 19}}, {"branches": 2, "range_cm-1": [717, 718], "kinetic_energy_percent": {"C": 97}}, {"branches": 2, "range_cm-1": [762, 763], "kinetic_energy_percent": {"C": 77, "F": 13, "H": 10}}, {"branches": 2, "range_cm-1": [950, 973], "kinetic_energy_percent": {"C": 48, "F": 37, "H": 13}}, {"branches": 2, "range_cm-1": [1004, 1026], "kinetic_energy_percent": {"C": 56, "F": 33}}, {"branches": 2, "range_cm-1": [1116, 1134], "kinetic_energy_percent": {"C": 59, "F": 29}}, {"branches": 2, "range_cm-1": [1163, 1175], "kinetic_energy_percent": {"C": 63, "F": 20, "N": 11}}, {"branches": 2, "range_cm-1": [1187, 1198], "kinetic_energy_percent": {"H": 43, "C": 36, "F": 12}}, {"branches": 2, "range_cm-1": [1308, 1315], "kinetic_energy_percent": {"C": 84, "F": 12}}, {"branches": 2, "range_cm-1": [1387, 1392], "kinetic_energy_percent": {"C": 94}}, {"branches": 2, "range_cm-1": [1493, 1498], "kinetic_energy_percent": {"C": 83, "F": 12}}, {"branches": 4, "range_cm-1": [1529, 1558], "kinetic_energy_percent": {"C": 91}}, {"branches": 2, "range_cm-1": [1623, 1636], "kinetic_energy_percent": {"H": 82}}, {"branches": 2, "range_cm-1": [1651, 1655], "kinetic_energy_percent": {"C": 96}}, {"branches": 2, "range_cm-1": [1684, 1693], "kinetic_energy_percent": {"C": 93}}, {"branches": 2, "range_cm-1": [3561, 3568], "kinetic_energy_percent": {"H": 96}}, {"branches": 2, "range_cm-1": [3672, 3676], "kinetic_energy_percent": {"H": 91}}], "zero_point_energy_meV_per_atom": 151.3, "vibrational_free_energy_meV_per_atom": {"50 K": 151, "100 K": 149, "200 K": 141, "298 K": 129, "600 K": 64, "1000 K": -65}, "vibrational_entropy_J_per_K_mol_atoms": {"50 K": 2.0, "100 K": 4.8, "200 K": 10.2, "298 K": 14.8, "600 K": 25.8, "1000 K": 36.0}, "isochoric_heat_capacity_J_per_K_mol_atoms": {"50 K": 2.9, "100 K": 5.7, "200 K": 10.1, "298 K": 13.0, "600 K": 18.4, "1000 K": 21.4}, "isochoric_specific_heat_at_298_K_J_per_g_K": 0.994, "mean_on_site_force_constant_N_per_m": {"C": 800, "H": 283, "N": 819, "F": 264}, "rms_displacement_along_one_axis_at_298_K_Å": null, "rms_displacement_along_one_axis_at_0_K_Å": null, "rms_displacement_by_axis_at_298_K_Å": null}, "ground_state": {"method": "r²SCAN+rVV10", "program": "dft", "energy_above_hull_meV_per_atom": 315, "magnetic_order": "none"}, "notes_on_the_results": {"notes": ["The zone's boundary is listed only where a wave doubles the cell. The softest mode there has 48% of its kinetic energy on F, 40% on C and 11% on N, and moves the atoms mostly along c.", "A mode at Γ or on the zone's boundary is too soft, beside the calculation's noise, to be sure of its frequency or that it's real, so the displacements are unsettled and may be far off, and the sums at 50 to 200 K are less sure than the rest.", "The remaining notes are on the crystal's structure and ground state.", "Its volume ends 5% smaller than in the measured structure from which it began. The calculation leaves out thermal and zero-point expansion."]}, "run_times": {"this_property": ["r²SCAN+rVV10 single point, 379 runs: from 5 s (28 atoms, 48 k-points) to 49 s (56 atoms, 24 k-points) on 16 vCPUs, summing to 1.8 h.", "r²SCAN DFPT permittivity and Born charges with their ground state (28 atoms, 48 k-points, further k-points of its own for the field's response): 49 s on 16 vCPUs (Intel Xeon).", "phonopy, phonon spectrum and thermal properties from given force constants (28 atoms): 16 s on 4 vCPUs (AMD EPYC).", "phonopy, phonon density of states from given force constants (28 atoms): 8 s on 4 vCPUs (AMD EPYC).", "phonopy, phonon dispersion from given force constants (28 atoms): 1 s on 4 vCPUs (AMD EPYC).", "Together these used 30 vCPU-hours."]}}